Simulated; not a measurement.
{"formula": "PrInO3", "space_group": "Pnma", "property": "point defect", "of": {"defect": "O vacancy", "site": ["O", "8d", 0.1971, 0.5618, 0.6945]}, "method": {"name": "HSE06 supercell at one k-point, with the atoms held where r²SCAN left them after a search in PBEsol, and corrected for its size", "program": "VASP 6.6.1, with our DFT code for the band gap and the permittivities, and pydefect 0.10.1 for the correction", "known_error": "Seven anion vacancies' levels were 0.5 eV from measured ones on average."}, "notes": ["The remaining notes are on the crystal's structure and ground state.", "Pr is calculated as trivalent, with its 4f electrons held in the core, so their moment and levels are left out. Its PAW file is pslibrary's, regenerated with an added f projector that was set by agreement with VASP.", "Pr's filled 4f level can really lie above the anions' bands, and narrow the gap greatly.", "The gap in r²SCAN is usually too narrow, unless a real 4f level lies inside it."], "caution": "Some of these results are doubtful; see the notes after them.", "structure": {"cell": {"a": 5.958, "b": 8.205, "c": 5.676}, "sites": [["Pr", "4c", 0.0606, 0.25, 0.4812], ["In", "4a", 0, 0, 0], ["O", "4c", 0.4526, 0.25, 0.6182], ["O", "8d", 0.1971, 0.5618, 0.6945]], "relaxed_in": "r²SCAN", "starting_structure": "a calculated one from the Materials Project"}, "values": {"host_band_gap_eV": 4.21, "stable_charges": [2, 1, 0], "further_charges_may_be_stable": true, "transition_levels": [{"charges": "+2/+1", "above_valence_band_eV": 2.66, "below_conduction_band_eV": 1.55}, {"charges": "+1/0", "above_valence_band_eV": 2.68, "below_conduction_band_eV": 1.53}]}, "ground_state": {"method": "r²SCAN", "program": "our DFT code", "energy_above_hull_meV_per_atom": 0, "magnetic_order_without_4f_moments": "none"}, "notes_on_the_results": {"notes": ["Charges from +2 to 0 were calculated, in a supercell of 80 atoms whose images lie 11.4 Å apart. There, at one mean-value k-point, away from Γ, VASP relaxed seven defect structures with PBEsol, and then, with r²SCAN, the best at each charge that the defect held. A relaxation stops, often at its first step in the second functional, once it is predicted to gain under 4 meV more in the first or 8 meV in the second, and that gain is counted. One that runs out of steps may have up to 50 meV left. The size correction (after Kumagai and Oba) uses a static permittivity of 18 to 22 by axis. Of two sites it is on the one that is lowest at a charge of +2, by 0.08 eV in PBEsol. Its other charges were started only there, and on another site its levels may differ.", "VASP then ran HSE06 on three of the defect's structures and on the perfect cell, with the atoms held. Those are the states that were stable in r²SCAN or might become so, and the hybrid hasn't tested any other charge. The valence-band top is the perfect cell's highest level, moved by r²SCAN's step from its k-point to the true top, and the gap of 4.2 eV is HSE06's by our DFT code. The 4f electrons of Pr are held in the core, so any band edge, level or trapping that they would bring is left out.", "As the Fermi level rises through the gap, the defect's charge goes from +2 to +1, then 0. (+2/+1) lies 2.66 eV above the valence-band top and 1.55 eV below the conduction-band bottom. (+1/0) lies 2.68 eV above the valence-band top and 1.53 eV below the conduction-band bottom. No negative state was found to be stable in the gap.", "Counting from the valence-band top, the study from r²SCAN's energies, in the same gap, has (+2/+1) at 2.55 eV; (+1/0) at 2.69 eV.", "At a charge of +2, its 2 nearest In (at first 2.17 Å away) move about 0.2 Å outwards, and its nearest Pr (at first 2.40 Å away) moves about 0.2 Å outwards. At a charge of +1, with one unpaired electron and 43% of the atoms' spin on two In, one Pr and one O, its 2 nearest In (at first 2.17 Å away) move by under 0.05 Å on average, and its nearest Pr (at first 2.40 Å away) moves about 0.15 Å outwards. At a charge of 0, its 2 nearest In (at first 2.17 Å away) move about 0.25 Å inwards, and its nearest Pr (at first 2.40 Å away) moves about 0.1 Å outwards.", "No run was made at a negative charge, since the search stops where PBEsol shows no level of the defect's own for more electrons, so such a state isn't ruled out.", "The charge +1 is stable by only 0.01 eV, which is within this method's error, so it may not be stable at all. HSE06 often makes so wide a gap too narrow, by a few tenths of an eV or, in the widest, by over 2 eV, so levels may lie further from one edge or both than is given, and one just inside the true gap may be missed.", "The remaining notes are on the crystal's structure and ground state.", "Learned potentials relaxed some other structures of this formula and put them higher, and DFT didn't calculate them, so one may still be lower."]}, "run_times": {"this_property": ["Our DFT code, r²SCAN single point (20 atoms, 36 k-points): 7 s on 4 vCPUs (AMD EPYC 9R45).", "Our DFT code, HSE06 single point with band energies (20 atoms, 24 k-points, bands at 2 k-points): 57 s on 16 vCPUs (AMD EPYC).", "Our DFT code, r²SCAN single point with band energies (20 atoms, 64 k-points, bands at 4 k-points): 18 s on 4 vCPUs (Intel Xeon 6975P-C).", "Our DFT code, r²SCAN DFPT Γ-point phonons, permittivity and Born charges with their ground state (20 atoms, 36 k-points, 144-point k-mesh for the field's response in a reduced basis): 27 min on 4 vCPUs (Intel Xeon 6975P-C).", "pydefect, finite-size charge corrections, 9 runs: 1 to 3 s each on 4 vCPUs (AMD EPYC), summing to 22 s.", "Its runs, timed or not, include those on the perfect crystal, and the semilocal search for the defect's structures."]}}